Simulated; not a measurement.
{"material": "HfW₂ on GaN(000-1)", "family": "contacts to nitride semiconductors", "design": {"semiconductor": "GaN", "face": "(000-1)", "contact": "HfW2"}, "name": "HfW₂ on GaN(000-1)", "semiconductor": "GaN", "semiconductor_face": "(000-1)", "contact": "HfW2", "contact_structure": "relaxed from COD 1538989", "contact_space_group": "Fd-3m", "spin": "none, so any magnetic order is left out", "terminating_element": null, "segregated_element": null, "method": "Periodic cells of alternating semiconductor and contact, each with two interfaces and its own orientation of the contact, which takes the strain. The learned potential PET-MAD chose each cell's endings and arrangement. Our DFT code then relaxed all but the semiconductor's middle in r²SCAN (PAW, 480 eV). A barrier joins r²SCAN's Fermi level to the bulk's HSE06 band edges through the electrostatic potential in that middle, with spin–orbit coupling in the valence edge. It is the named face's, and the interface energy is the mean of that face's and the opposite one's. The interface energy is against the bulk semiconductor and the strained contact, whose strain energy is the learned potential's, at the chemical potentials given, which are in the middle of any range that is left free, and against the pure element for any added atoms. That with no reservoir has each cell at the potentials that favour it least, of those that the two crystals allow. A relaxation has settled once its forces are under 0.12 eV/Å and the next step promises under 0.03 eV, or once they are under 0.35 eV/Å and two steps have gained under 0.03 eV.", "check_against_measurements": {"summary": "This method failed its comparison with measurements on such contacts. Against published electron barriers of 13 contacts on GaN and AlN, it was 1.16 eV off (root mean square), though studies of n-type and p-type layers differ by more than that among themselves. Within one study, the difference between two contacts was 1.00 eV off, which is worse than the 0.42 eV of predicting none. AlGaN₂, BN, most compounds and interface energies are unchecked. That comparison came before the search was made to favour stoichiometric faces, and a rerun of most of its cases was still worse than predicting none. The calculated gaps of GaN and AlN are 3.15 and 5.61 eV, against a measured 3.43 (Liu et al., MRS Proceedings) and 6.02 (Physical Review B 82, 075208, 2010). So these values are this method's, and aren't known to be a real contact's.", "properties": {}}, "notes": ["on this polar face the barrier is rough, as the potential's slope in the semiconductor's middle is followed in a straight line to the face", "every interface is clean and at 0 K; the search lets the outer 3 to 4 Å of each crystal mix, which for a reactive metal can take up most or all of the contact, as that may be only 11 Å thick", "the search is short and can miss the lowest arrangement, and the barriers have no image lowering or band bending", "the k-mesh is shifted to leave out the zone's centre, so states at a band's very edge aren't sampled; a negative barrier means that the Fermi level lies in the band, and its size is rough", "VASP supplied the band edges' small steps from the k-mesh to the true extrema, and the spin–orbit shift", "in choosing the cells, any more or less N than a stoichiometric face has was priced at whichever end of the semiconductor's range of chemical potentials favours it least", "the search could add or remove outer atoms, so the element that meets the contact needn't be the one that usually ends this face"], "caution": "Some of these results are doubtful; see the notes after them.", "electron_barrier_eV": 0.83, "hole_barrier_eV": 2.32, "hse06_band_gap_eV": 3.15, "interface_energy_J_per_m2": 0.16, "interface_energy_with_no_reservoir_J_per_m2": 1.01, "values_are": "means over the cells", "cells_without_a_result": 0, "barrier_standard_error_eV": 0.27, "barrier_standard_error_is": "from the 0.27 eV by which such a contact's cells usually scatter", "chemical_potentials_against_the_elements_eV": {"Ga": -0.65, "N": -0.65, "Hf": -0.25, "W": -0.12}, "cells": [{"contact_face": "(111)", "contact_strains_percent": [2.9, 2.9], "area_angstrom2": 26.4, "formula": "Ga23Hf10N26W13", "electron_barrier_eV": 0.83, "hole_barrier_eV": 2.32, "interface_energy_J_per_m2": 0.16, "rough_electron_barrier_at_the_opposite_face_eV": 0.23, "depth_of_the_deepest_atom_whose_bonding_differs_from_the_bulks_angstrom": 5.2, "k_mesh": [6, 6, 1], "largest_force_eV_per_angstrom": 0.222, "relaxation_settled": true, "thickest_mixed_layer_angstrom": 1.6, "contact_atoms": 23, "contact_atoms_over_3.6_angstrom_from_the_semiconductors": 12, "structure_from_the_learned_potential": {"lattice_angstrom": [[4.783, 2.761, 0.0], [-4.783, 2.761, 0.0], [-2.69, 1.073, 39.009]], "species": ["W", "W", "W", "Hf", "W", "Hf", "N", "N", "N", "Hf", "Ga", "N", "N", "N", "Ga", "Ga", "Ga", "Ga", "Ga", "N", "N", "N", "Ga", "Ga", "Ga", "N", "N", "N", "Ga", "Ga", "Ga", "N", "N", "N", "Ga", "Ga", "Ga", "N", "N", "N", "Ga", "Ga", "Ga", "N", "N", "N", "Ga", "Ga", "Ga", "N", "N", "N", "Ga", "Ga", "Hf", "N", "N", "Hf", "W", "Hf", "W", "W", "W", "Hf", "W", "Hf", "W", "W", "W", "Hf", "W", "Hf"], "cartesian_positions_angstrom": [[3.439, 1.423, -15.437], [-1.364, 1.422, -15.406], [1.069, 0.077, -15.35], [0.983, 2.845, -13.877], [-0.633, 0.22, -13.255], [-2.178, 2.939, -12.59], [-0.371, 2.012, -12.256], [2.508, 2.373, -12.313], [1.663, 0.193, -10.641], [1.155, 2.123, -10.856], [-3.168, 3.225, -8.598], [1.535, 2.51, -8.872], [-1.619, 2.532, -7.579], [0.003, 5.303, -7.59], [2.956, 3.294, -7.743], [0.177, 3.325, -7.729], [-1.632, 2.747, -5.517], [0.03, -0.011, -5.526], [1.6, 2.778, -5.562], [-3.192, 3.684, -4.896], [3.222, 3.683, -4.869], [-0.032, 3.681, -4.88], [-3.188, 3.682, -2.917], [3.188, 3.682, -2.917], [0.0, 3.682, -2.917], [-1.594, 2.761, -2.277], [0.0, 0.0, -2.277], [1.594, 2.761, -2.277], [-1.594, 2.761, -0.32], [0.0, 0.0, -0.32], [1.594, 2.761, -0.32], [-3.188, 3.682, 0.32], [3.188, 3.682, 0.32], [0.0, 3.682, 0.32], [-3.188, 3.682, 2.277], [3.188, 3.682, 2.277], [0.0, 3.682, 2.277], [-1.594, 2.761, 2.917], [0.0, 0.0, 2.917], [1.594, 2.761, 2.917], [-1.583, 2.77, 4.87], [0.002, -0.009, 4.856], [1.585, 2.771, 4.859], [-3.195, 3.688, 5.491], [3.19, 3.674, 5.492], [0.006, 3.691, 5.548], [1.584, 0.915, 7.418], [3.202, 3.667, 7.415], [0.005, 3.714, 7.525], [-1.604, 2.747, 8.019], [1.582, 2.736, 8.127], [0.005, 0.034, 8.194], [-1.872, 2.651, 9.964], [2.178, 2.866, 10.012], [0.18, 0.687, 10.289], [1.03, 2.171, 11.679], [-0.013, 5.022, 11.899], [-1.792, 4.046, 12.331], [1.394, 3.895, 12.785], [-0.076, 1.148, 13.398], [-2.45, 2.548, 14.92], [-0.045, 3.882, 14.97], [2.36, 2.531, 14.976], [-0.045, 1.134, 16.59], [-1.654, 3.895, 17.118], [1.545, 3.897, 17.65], [-0.851, 2.512, 19.283], [1.545, 1.134, 19.274], [3.933, 2.516, 19.292], [1.542, 3.896, 20.914], [-0.064, 1.141, 21.447], [-1.653, 3.888, 21.968]]}, "structure_relaxed_in_r2scan": {"lattice_angstrom": [[4.783, 2.761, 0.0], [-4.783, 2.761, 0.0], [-2.665, 0.98, 38.907]], "species": ["W", "W", "W", "Hf", "W", "Hf", "N", "N", "N", "Hf", "Ga", "N", "N", "N", "Ga", "Ga", "Ga", "Ga", "Ga", "N", "N", "N", "Ga", "Ga", "Ga", "N", "N", "N", "Ga", "Ga", "Ga", "N", "N", "N", "Ga", "Ga", "Ga", "N", "N", "N", "Ga", "Ga", "Ga", "N", "N", "N", "Ga", "Ga", "Ga", "N", "N", "N", "Ga", "Ga", "Hf", "N", "N", "Hf", "W", "Hf", "W", "W", "W", "Hf", "W", "Hf", "W", "W", "W", "Hf", "W", "Hf"], "cartesian_positions_angstrom": [[3.425, 1.486, -15.41], [-1.388, 1.472, -15.406], [1.04, 0.117, -15.328], [0.984, 2.886, -13.878], [-0.644, 0.24, -13.239], [-2.156, 3.008, -12.585], [-0.386, 2.009, -12.236], [2.468, 2.455, -12.297], [1.675, 0.268, -10.603], [1.114, 2.174, -10.864], [-3.352, 3.264, -8.625], [1.27, 2.576, -8.826], [-1.811, 2.559, -7.578], [-0.16, 5.327, -7.629], [2.732, 3.304, -7.667], [-0.178, 3.435, -7.982], [-1.648, 2.739, -5.513], [0.003, -0.019, -5.547], [1.643, 2.765, -5.551], [-3.208, 3.668, -4.889], [3.247, 3.697, -4.824], [-0.021, 3.665, -4.916], [-3.188, 3.682, -2.917], [3.188, 3.682, -2.917], [0.0, 3.682, -2.917], [-1.594, 2.761, -2.277], [0.0, 0.0, -2.277], [1.594, 2.761, -2.277], [-1.594, 2.761, -0.32], [0.0, 0.0, -0.32], [1.594, 2.761, -0.32], [-3.188, 3.682, 0.32], [3.188, 3.682, 0.32], [0.0, 3.682, 0.32], [-3.188, 3.682, 2.277], [3.188, 3.682, 2.277], [0.0, 3.682, 2.277], [-1.594, 2.761, 2.917], [0.0, 0.0, 2.917], [1.594, 2.761, 2.917], [-1.584, 2.776, 4.881], [0.0, -0.001, 4.865], [1.584, 2.777, 4.869], [-3.194, 3.695, 5.484], [3.19, 3.682, 5.492], [0.005, 3.698, 5.544], [1.586, 0.939, 7.425], [3.204, 3.686, 7.432], [0.005, 3.725, 7.536], [-1.61, 2.769, 8.021], [1.591, 2.766, 8.124], [0.016, 0.052, 8.174], [-1.855, 2.634, 9.977], [2.172, 2.773, 10.038], [0.162, 0.613, 10.31], [0.934, 2.129, 11.654], [0.002, 4.96, 11.9], [-1.79, 4.033, 12.338], [1.405, 3.833, 12.752], [-0.05, 1.117, 13.413], [-2.45, 2.482, 14.904], [-0.048, 3.828, 14.972], [2.348, 2.485, 14.949], [-0.033, 1.084, 16.572], [-1.646, 3.842, 17.095], [1.551, 3.847, 17.627], [-0.841, 2.466, 19.23], [1.55, 1.09, 19.224], [3.937, 2.466, 19.242], [1.554, 3.842, 20.834], [-0.055, 1.088, 21.369], [-1.639, 3.836, 21.886]]}}], "notes_on_the_results": {"notes": ["in cell 1 the two interfaces together hold much more N than the semiconductor's formula gives, as the search could add and remove atoms; a real contact with less N to draw on could have another barrier", "in its cell the two crystals have mixed, so the interface isn't abrupt: the barrier there is that of the mixed layer found, and not of the contact's own crystal and face, and the interface energy includes the heat of that reaction, as far as this thin cell and short search let it go", "the search could add or remove atoms at the chemical potentials given, as if from a reservoir, and the interface energy includes what that gained; had the two crystals been their only source, with pure elements left over, the same cells would give 1.01 J/m², or less if those elements reacted in turn"]}, "run_times": ["structure search with the learned potential PET-MAD (72 atoms): 412 s on 16 vCPUs (AMD EPYC).", "r²SCAN relaxation in our DFT code (72 atoms): 280 s on 16 vCPUs (AMD EPYC).", "r²SCAN single point in our DFT code (72 atoms): 222 s on 16 vCPUs (AMD EPYC)."]}